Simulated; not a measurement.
{"formula": "MgPtNbO6", "space_group": "P4_2nm", "property": "relaxed structure and formation energy", "method": {"name": "r²SCAN", "program": "our DFT code", "known_error": "On oxides and halides in our tests, it missed measured formation enthalpies by 0.07 eV per atom and volumes by 1% on average. Its competing phases and elements may have used any of our builds. Put on one zero, their energies agreed within 0.13 meV per atom in nine of ten, but about one magnetic run in fifty ended in another state."}, "notes": ["A learned potential took the relaxation's first steps, and DFT finished it. No distortion of lower symmetry was looked for, except any that an order of spins or orbitals brings, so the crystal may be unstable against one.", "The values with spin–orbit coupling rest on a further run, with no atom moved and the spins started along c. All the others leave it out. In our tests on six compounds, our DFT code and VASP differed by 0.01 eV per atom on average in the coupling's effect on the formation energy.", "The hull is built from a list of measured and predicted phases of these elements, in the same method. Most of those were relaxed by a learned potential and then loosely by DFT, which in a few left the potential's cell as it was.", "In our tests the cohesive energies of 22 transition metals missed by 0.4 eV per atom on average, and a compound carries its elements' errors in proportion.", "A label such as O1 counts that element's sites, in the structure's order.", "The formation energy is relative to hcp Mg, fcc Pt, bcc Nb and O₂ molecules.", "Our list of phases has no other structure of this formula, so none was compared.", "Without a U, r²SCAN can turn an insulating oxide or halide with moments into a metal.", "r²SCAN can give a metal moments that are too large, or that the real one lacks, and can choose the wrong order."], "caution": "Some of these results are doubtful; see the notes after them.", "values": {"formation_energy_eV_per_atom": -1.957, "energy_above_hull_meV_per_atom": 88, "cohesive_energy_eV_per_atom": 5.39, "band_gap_eV": 0.0, "states_at_fermi_level_per_eV_per_atom": 0.27, "unenhanced_sommerfeld_coefficient_mJ_per_K2_per_mol_of_atoms": 0.65, "density_g_per_cm3": 6.74, "volume_Å3_per_atom": 11.18, "magnetic_order": "ferromagnetic", "kind_of_order_is_decided_in_this_method": true, "net_moment_μB_per_formula_unit": 1.0, "formation_energy_with_spin_orbit_eV_per_atom": -1.974, "band_gap_with_spin_orbit_eV": 0.0, "states_at_fermi_level_with_spin_orbit_per_eV_per_atom": 0.48, "dimensions_of_bonding": 3, "is_polar": true, "nearest_neighbours_Å": {"Nb–O": 1.96, "Pt–O": 1.96, "Mg–O": 2.05}, "neighbours": {"Mg": "6 O (2 at 2.05, 2 at 2.06 and 2 at 2.11 Å) [MgO₆ octahedron, angles 79 to 101°]", "Pt": "6 O (2 at 1.96, 2 at 1.97 and 2 at 1.98 Å) [PtO₆ octahedron, angles 77 to 100°]", "Nb": "6 O (2 at 1.96, 2 at 2.00 and 2 at 2.01 Å) [NbO₆ octahedron, angles 76 to 98°]", "O1": "1 Pt at 1.98 Å, 1 Nb at 2.01 Å and 1 Mg at 2.06 Å", "O2": "1 Pt at 1.97 Å, 1 Nb at 2.00 Å and 1 Mg at 2.05 Å", "O3": "1 Pt at 1.96 Å, 1 Nb at 1.96 Å and 1 Mg at 2.11 Å"}, "shortest_distances_of_other_pairs_Å": {"Mg–Nb": 3.04, "Mg–Pt": 3.06, "Pt–Nb": 3.13}, "lowest_mixture_of_other_formulas": [{"formula": "MgNb2O6", "space_group": "Pbcn", "share_of_atoms": 0.5, "formation_energy_eV_per_atom": -2.993, "structure_is_from": "the Materials Project"}, {"formula": "PtO2", "space_group": "Pnnm", "share_of_atoms": 0.25, "formation_energy_eV_per_atom": -0.625, "structure_is_from": "the Materials Project"}, {"formula": "Mg2PtO4", "space_group": "C2", "share_of_atoms": 0.194, "formation_energy_eV_per_atom": -2.009, "structure_is_by_analogy": true}, {"formula": "O2", "space_group": "C2/m", "share_of_atoms": 0.056, "formation_energy_eV_per_atom": -0.028, "structure_is_from": "the Materials Project"}], "energy_above_that_mixture_meV_per_atom": 88}, "structure": {"cell": {"a": 4.67, "c": 9.23}, "sites": [["Mg", "2a", 0, 0, 0], ["Pt", "2a", 0, 0, 0.3314], ["Nb", "2a", 0, 0, 0.6702], ["O", "4c", 0.1879, 0.1879, 0.4991], ["O", "4c", 0.1973, 0.1973, 0.1715], ["O", "4c", 0.2041, 0.2041, 0.8237]], "relaxed_in": "r²SCAN", "before_relaxation": {"source": "a calculated one from the Alexandria database", "space_group": "P4_2nm", "cell": {"a": 4.735, "c": 9.372}, "sites": [["Mg", "2a", 0, 0, 0], ["Pt", "2a", 0, 0, 0.3309], ["Nb", "2a", 0, 0, 0.67], ["O", "4c", 0.1876, 0.1876, 0.4986], ["O", "4c", 0.1969, 0.1969, 0.1707], ["O", "4c", 0.2047, 0.2047, 0.8232]]}}, "notes_on_the_results": {"notes": ["The states at the Fermi level are averaged over about 0.1 eV. Its bands overlap so little that this average may be what gives it most of them, so they and the Sommerfeld coefficient are only rough.", "Through its 6 O, Mg shares edges with 1 Pt and 1 Nb, and corners with 4 Pt and 4 Nb. Through its 6 O, Pt shares edges with 1 Mg and 1 Nb, and corners with 4 Mg and 4 Nb. Through its 6 O, Nb shares edges with 1 Mg and 1 Pt, and corners with 4 Mg and 4 Pt.", "It has no gap, as the valence and conduction bands overlap, by at least 0.17 eV.", "With spin–orbit coupling it has no gap, as the valence and conduction bands, of both spins together, overlap by at least 0.13 eV. Without it there is none, as they overlap by at least 0.17 eV. The two overlaps come from different k-points, so a change in them needn't all be the coupling's.", "Spin–orbit coupling takes its largest spin moment from 0.28 to 0.19 μB."]}, "run_times": {"relaxation_and_ground_state": ["The learned potential PET-MAD, first guess at the structure, which DFT may not use (18 atoms): 18 s on 4 vCPUs (Intel Xeon).", "Our DFT code, r²SCAN single point, 7 runs (18 atoms): from 13 s (128 k-points, light settings) to 32 s (128 k-points, spin-polarised, light settings) on 4 vCPUs (AMD EPYC), summing to 2.7 min.", "Our DFT code, r²SCAN single point, 6 runs (spin-polarised): from 13 s (36 atoms, 75 k-points, light settings) to 37 s (18 atoms, 512 k-points) on 16 vCPUs (AMD EPYC), summing to 2.1 min.", "Our DFT code, r²SCAN relaxation, 5 runs (spin-polarised): from 22 s (18 atoms, 192 k-points, 6 steps) to 73 s (36 atoms, 256 k-points, 2 steps) on 16 vCPUs (AMD EPYC), summing to 3.9 min.", "Our DFT code, r²SCAN single point with band energies, 5 runs (18 atoms, 512 k-points, spin-polarised): from 21 s (bands at 17 k-points) to 85 s (bands at 366 k-points) on 16 vCPUs (AMD EPYC), summing to 3.1 min.", "Our DFT code, r²SCAN single point with density of states (18 atoms, 108 k-points, 864-point k-mesh for the density of states, spin-polarised): 21 s on 16 vCPUs (AMD EPYC).", "Our DFT code, r²SCAN+SOC single point with density of states (18 atoms, 108 k-points, 864-point k-mesh for the density of states): 44 s on 16 vCPUs (AMD EPYC).", "Our DFT code, r²SCAN+SOC single point with band energies (18 atoms, 108 k-points, bands at 20 k-points): 27 s on 16 vCPUs (AMD EPYC).", "Together these used 3.0 vCPU-hours."]}}